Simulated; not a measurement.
{"series": "addition to dangling bonds, as the crystal changes (reaction: SiCl₂(g) → SiCl₂*; face: (001)-2×1; cover of the other sites: Cl; site: the two atoms of one dimer)", "what_changes": "the crystal", "about": "These values are gathered from the members' own records, and the series may have further members that aren't given here. A pair of members is compared in the methods that have both. The methods disagree on it if two put it in opposite orders, each by more than any stated margin, and it's otherwise too close to tell if one is within that margin. Signs are counted likewise. A percentage is null where the mean size is within the margin. Agreement between methods doesn't show that they're right.", "quantities": [{"quantity": "the largest rise on the whole way from the reactants to the products, any desorption included, in eV", "methods_and_checks": ["Plane-wave PAW DFT on slabs in the DFT code, with no zero-point terms. A learned potential proposed the structures, r²SCAN+rVV10 converged them, and any other method is a single point on those. This sort of step missed our check against measurements. Against the measured activation energy of acetylene's sticking on Si(001), with zero-point terms added and the lowest of our mechanisms, r²SCAN+rVV10 was 0.50 eV too low (311% of its size). On the same structures the error was 0.48 eV (302%) in HSE06-D3(BJ), 0.41 eV (255%) in rev-vdW-DF2, 0.01 eV (6%) in RPBE. An apparent activation energy of sticking is only a rough measure of the saddle's energy from the gas. RPBE has no dispersion term, so can put a state that dispersion binds, as it does a large adsorbed molecule, far too high. The methods' agreement is therefore also counted without it. A value “on a cluster” is a hybrid's on the slab, corrected to the named method on a cluster that is cut from it, and so isn't independent of that hybrid's."], "members": [{"member": "Ge, at the two atoms of one dimer (bare Ge and bare Ge)", "note": "No saddle was found.", "r²SCAN+rVV10": 0.0}, {"member": "Si, at the two atoms of one dimer (bare Si and bare Si)", "note": "Its own record lists a doubt. Its barrier counts from a state that already has one of the new bonds, so its saddle is only the later part's. Its saddle is very loose, or another motion's.", "r²SCAN+rVV10": 0.18, "HSE06-D3(BJ)": 0.14, "rev-vdW-DF2": 0.15, "RPBE": 0.13, "ωB97M-V on a cluster": 0.19}]}, {"quantity": "the reaction energy, in eV", "methods_and_checks": ["Plane-wave PAW DFT on slabs in the DFT code, with no zero-point terms. A learned potential proposed the structures, r²SCAN+rVV10 converged them, and any other method is a single point on those. This sort of step missed our check against measurements. Against the measured activation energy of acetylene's sticking on Si(001), with zero-point terms added and the lowest of our mechanisms, r²SCAN+rVV10 was 0.50 eV too low (311% of its size). On the same structures the error was 0.48 eV (302%) in HSE06-D3(BJ), 0.41 eV (255%) in rev-vdW-DF2, 0.01 eV (6%) in RPBE. An apparent activation energy of sticking is only a rough measure of the saddle's energy from the gas. RPBE has no dispersion term, so can put a state that dispersion binds, as it does a large adsorbed molecule, far too high. The methods' agreement is therefore also counted without it. A value “on a cluster” is a hybrid's on the slab, corrected to the named method on a cluster that is cut from it, and so isn't independent of that hybrid's."], "members": [{"member": "Ge, at the two atoms of one dimer (bare Ge and bare Ge)", "r²SCAN+rVV10": -2.21, "HSE06-D3(BJ)": -2.2, "rev-vdW-DF2": -1.57, "RPBE": -0.82, "ωB97M-V on a cluster": -1.84}, {"member": "Si, at the two atoms of one dimer (bare Si and bare Si)", "note": "Its own record lists a doubt. Its barrier counts from a state that already has one of the new bonds, so its saddle is only the later part's.", "r²SCAN+rVV10": -2.63, "HSE06-D3(BJ)": -2.64, "rev-vdW-DF2": -2.15, "RPBE": -1.36, "ωB97M-V on a cluster": -2.26}], "agreement": {"margin": 0.03, "all methods but RPBE and ωB97M-V on a cluster": {"on_each_member's_sign": {"agree": 2, "disagree": 0}, "on_each_pair's_order": {"agree": 1, "disagree": 0}}, "all methods": {"on_each_member's_sign": {"agree": 2, "disagree": 0}, "on_each_pair's_order": {"agree": 1, "disagree": 0}}, "HSE06-D3(BJ) against r²SCAN+rVV10": {"on_each_member's_sign": {"agree": 2, "disagree": 0}, "on_each_pair's_order": {"agree": 1, "disagree": 0}, "mean_difference": 0.0, "mean_absolute_difference_as_percent_of_the_mean_size": 0.4, "mean_absolute_difference_in_changes_between_members_as_percent_of_their_mean_size": 4.8}, "rev-vdW-DF2 against r²SCAN+rVV10": {"on_each_member's_sign": {"agree": 2, "disagree": 0}, "on_each_pair's_order": {"agree": 1, "disagree": 0}, "mean_difference": 0.56, "mean_absolute_difference_as_percent_of_the_mean_size": 23.1, "mean_absolute_difference_in_changes_between_members_as_percent_of_their_mean_size": 38.1}, "RPBE against r²SCAN+rVV10": {"on_each_member's_sign": {"agree": 2, "disagree": 0}, "on_each_pair's_order": {"agree": 1, "disagree": 0}, "mean_difference": 1.33, "mean_absolute_difference_as_percent_of_the_mean_size": 55.0, "mean_absolute_difference_in_changes_between_members_as_percent_of_their_mean_size": 28.6}, "ωB97M-V on a cluster against r²SCAN+rVV10": {"on_each_member's_sign": {"agree": 2, "disagree": 0}, "on_each_pair's_order": {"agree": 1, "disagree": 0}, "mean_difference": 0.37, "mean_absolute_difference_as_percent_of_the_mean_size": 15.3, "mean_absolute_difference_in_changes_between_members_as_percent_of_their_mean_size": 0.0}}}]}